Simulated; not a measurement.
{"capacitor": "A film of wurtzite AlN (0001), 8 cation planes thick, at the polar bulk's lattice, on Pt(111) and under W(110)", "model": "It's a periodic stack at 0 K, which starts as one domain with abrupt, coherent interfaces, though the search may move their outermost anions. The two electrodes' slabs touch across the cell's boundary, which shorts the capacitor. The cell's area is 74.9 Å², each plane has 9 of the film's cations, and the electrodes are strained onto it. Unless a change is named, the film starts stoichiometric, in whole bilayers. Polarisation is counted from the flat, layered form's, so it points to the metal-polar face.", "method": "Plane-wave PAW DFT in VASP 6.6.1 at 520 eV, with 3 irreducible k-points, Gaussian smearing of 0.15 eV and no spin. For each face the learned potential PET-MAD proposed structures, from a basin-hopping search of the registry and the outermost atoms' places, at one orientation of the electrode. Where it found several low ones, they were ranked by three DFT steps each, in a film of 6 cation planes whose middle was held as in the bulk. PET-MAD alone chose the two electrodes' registry on each other. The whole stack's atoms and its third cell vector were then relaxed in r²SCAN+rVV10, with PET-MAD proposing the steps. Every other method is a single point on that structure. A barrier is the distance from the Fermi level to the film's band edge, extrapolated to its outermost cations along the straight line of the electrostatic potential at its middle's atoms, whose slope is the field. In a polar (001) fluorite that line is fitted with a tail from each face, which falls to 31% a plane, so its field is the one that the middle would have without the faces' distortions. r²SCAN+rVV10's edges are those of a crystal that repeats the film's middle, on a Γ-centred mesh and without spin–orbit coupling. Each other method's edges are those, moved by its difference from r²SCAN+rVV10 in the bulk. r²SCAN+rVV10, PBEsol, LDA and RPBE, whose gaps are too small, are each self-consistent in the whole stack, as is TASK, whose gap is wider. The values with HSE06's edges keep r²SCAN+rVV10's potential and Fermi level in the stack. The polarisation is the Berry phase of the crystal that repeats the middle, and the displacement field adds the electrons' response to the film's field, by PBEsol's optical permittivity. A layer's offset is null where it lacks a fifth or more of the bulk's anions. A contact is a pair within 1.2 times the sum of its covalent radii, and isn't a bond where anions lie between two metals.", "known_errors": "These ideal interfaces miss our marks against measured ones, which are rough, oxidised and full of defects. Our 52 barriers with HSE06's edges are a mean of 0.6 eV (28%) off, counting three that we couldn't calculate as wholly wrong, and their changes between electrodes 0.47 eV (94%), with 71% of signs right. In GaN the Fermi level always came out too near the valence band, by up to 1.2 eV. In our own tests, HSE06 in the whole stack differed from its edges alone by a mean of 0.15 eV, and by up to 0.7 (25%). An electrode twice as thick moved two stacks' barriers by up to 0.07 eV (3%), and Quantum ESPRESSO matched VASP's PBEsol barriers to a mean of 0.01 eV (under 1%). The barriers' changes on switching also miss our mark. Eight are a mean of 0.7 eV (130%) from measured ones, which is worse than guessing no change. SrRuO₃'s screening length on BaTiO₃ is 2.1 and 3.4 times two measured ones. An electrode twice as thick moved two stacks' changes by 0.05 eV (14 and 10%). The four built-in voltages that we checked against measurements were a mean of 1.3 V (about 190%) off, and two had the wrong sign. These energies have no measured values to be checked against. Faces of nearly the same energy can have very different barriers, and the search can miss a lower one. Between HfO₂, Hf₀.₅Zr₀.₅O₂ and ZrO₂ on one electrode, beyond the usual shift between those films, 30% of the barriers differed by over 0.25 eV (14% of their mean), and the worst by 2.5 eV, which can reverse the change on switching. So such a difference may come from the face that was found, and not from the film or electrode.", "numerical_checks": {"polarised_upwards": "The relaxation took 12 DFT points, and left a largest force of 0.032 eV/Å. A single point with spin ended with no moment over 0.05 µB. A finer k-mesh moves PBEsol's barriers by up to 0.010 eV (0.2% of its gap), and the voltage across the film from -0.784 to -0.792 V (by 1%).", "polarised_downwards": "The relaxation took 9 DFT points, and left a largest force of 0.030 eV/Å. A single point with spin ended with no moment over 0.05 µB. A finer k-mesh moves PBEsol's barriers by up to 0.019 eV (0.4% of its gap), and the voltage across the film from -0.668 to -0.693 V (by 4%)."}, "doubts": ["Some of these results are doubtful; see the notes after them."], "the_film's_bulk": {"lattice": "stress-free", "atoms_in_its_cell": 4, "that_cell's_r²SCAN+rVV10_edges_A": [3.101, 3.101, 4.968], "angles_deg": [90.0, 90.0, 120.0], "gaps_eV": {"r²SCAN+rVV10": 4.93, "PBEsol": 4.22, "LDA": 4.32, "RPBE": 4.34, "TASK": 6.01, "HSE06": 5.67}, "the_polar_phase's_r²SCAN+rVV10_polarisation_across_the_film_uC_per_cm2": 135.2, "its_PBEsol_optical_permittivity": 4.7}, "the_bottom_electrode": {"crystal": "fcc Pt", "face": "Pt(111)", "r²SCAN+rVV10_bulk_a_b_c_A": [3.935, 3.935, 3.935], "principal_strains_to_fit_the_film_percent": [-3.5, -3.5], "atomic_planes": 5, "atoms_in_its_first_plane": {"Pt": 12}}, "the_top_electrode": {"crystal": "bcc W", "face": "W(110)", "r²SCAN+rVV10_bulk_a_b_c_A": [3.153, 3.153, 3.153], "principal_strains_to_fit_the_film_percent": [4.3, 2.2], "atomic_planes": 5, "atoms_in_its_first_plane": {"W": 10}}, "on_switching": {"about": "Each polarity has its own lowest interfaces, so these include any change in their bonding or registry, which a real electrode may not follow. The effective screening length is ε₀ times the barrier's change over the displacement field's, and is negative where that bonding outweighs the imperfect screening.", "the_bottom_electrode": {"electron_barrier_with_the_polarisation_pointing_away_less_towards_it_eV": {"r²SCAN+rVV10": 0.06, "PBEsol": 0.06, "LDA": 0.09, "RPBE": 0.06, "TASK": 0.06, "the_methods_agree_in_sign": "yes", "PBEsol_on_a_finer_k-mesh": 0.05}, "r²SCAN+rVV10_effective_screening_length_A": 0.002}, "the_top_electrode": {"electron_barrier_with_the_polarisation_pointing_away_less_towards_it_eV": {"r²SCAN+rVV10": 0.05, "PBEsol": 0.05, "LDA": 0.06, "RPBE": 0.03, "TASK": 0.05, "the_methods_agree_in_sign": "too close to tell", "PBEsol_on_a_finer_k-mesh": 0.05}, "r²SCAN+rVV10_effective_screening_length_A": 0.002}, "built-in_voltage_as_the_top's_electron_barrier_less_the_bottom's_interpolated_to_no_displacement_field_V": {"r²SCAN+rVV10": -0.76, "PBEsol": -0.73, "LDA": -0.74, "RPBE": -0.72, "TASK": -0.87, "the_methods_agree_in_sign": "yes"}, "mean_of_the_two_electron_barriers_upwards_less_downwards_eV": {"r²SCAN+rVV10": 0.0, "PBEsol": 0.0, "LDA": 0.02, "RPBE": 0.01, "TASK": 0.0, "the_methods_agree_in_sign": "too close to tell"}, "energy_polarised_upwards_less_downwards_J_per_m2": {"r²SCAN+rVV10": 2.8, "PBEsol": 2.76, "LDA": 2.82, "RPBE": 2.67, "the_methods_agree_in_sign": "yes", "PBEsol_on_a_finer_k-mesh": 2.76}, "r²SCAN+rVV10_voltage_on_the_top_electrode_that_would_make_both_equally_stable_to_first_order_V": -1.04}, "polarised_upwards": {"outcome": "It stays polar, with 98% of the bulk's polarisation across its middle.", "between_the_outermost_cation_planes_A": 17.41, "barriers_at_the_bottom_and_top_eV": {"HSE06's edges on r²SCAN+rVV10's line-up": {"for_electrons": [3.56, 2.74], "for_holes": [2.09, 2.91]}, "r²SCAN+rVV10": {"for_electrons": [3.46, 2.64], "for_holes": [1.44, 2.26]}, "PBEsol": {"for_electrons": [2.96, 2.17], "for_holes": [1.24, 2.02]}, "LDA": {"for_electrons": [3.07, 2.26], "for_holes": [1.22, 2.03]}, "RPBE": {"for_electrons": [3.03, 2.26], "for_holes": [1.28, 2.05]}, "TASK": {"for_electrons": [4.37, 3.44], "for_holes": [1.62, 2.54]}, "PBEsol_on_a_finer_k-mesh": {"for_electrons": [2.95, 2.16], "for_holes": [1.24, 2.03]}}, "upward_field_in_the_film_MV_per_cm": {"r²SCAN+rVV10": -4.7, "PBEsol": -4.5, "LDA": -4.7, "RPBE": -4.4, "TASK": -5.3}, "r²SCAN+rVV10_in_the_middle": {"upward_polarisation_of_its_structure_at_no_field_uC_per_cm2": 132.9, "upward_displacement_field_uC_per_cm2": 130.9, "strain_across_the_film_percent": -0.2}, "r²SCAN+rVV10_cation_planes_from_the_bottom": {"height_A": [0.0, 2.49, 4.97, 7.45, 9.93, 12.41, 14.89, 17.41], "cations'_offset_above_their_layer's_anions_A": [0.5, 0.57, 0.58, 0.57, 0.58, 0.58, 0.58, 0.62], "that_offset_in_the_bulk_A": [0.59, 0.59, 0.59, 0.59, 0.59, 0.59, 0.59, 0.59], "states_at_the_Fermi_level_per_eV_and_cation": [0.0063, 0.0012, 0.00013, 2e-05, 7.8e-05, 0.00063, 0.0065, 0.017], "cations'_mean_Bader_charge_e": [2.39, 2.4, 2.4, 2.4, 2.4, 2.4, 2.39, 2.16]}, "r²SCAN+rVV10_interfaces": {"bottom": {"outermost_cations_to_the_electrode's_first_plane_A": 2.63, "that_plane's_buckling_A": 0.35, "outermost_non-metals'_heights_beyond_those_cations_A": {"N": [0.49, 0.49, 0.49, 0.49, 0.49, 0.49, 0.52, 0.52, 0.52]}, "contacts_from_the_film_to_the_electrode": [{"pair": "N–Pt", "per_nm2": 12.0, "shortest_and_mean_A": [2.16, 2.17]}, {"pair": "Al–Pt", "per_nm2": 28.0, "shortest_and_mean_A": [2.76, 2.99]}], "Bader_charge_of_the_electrode's_nearer_half_e_per_nm2": 1.13, "outermost_non-metals'_mean_Bader_charges_e": {"N": -1.95}, "search": "PET-MAD relaxed 192 structures, and DFT tried 2. In J/m² over the chosen one they had 0.00, 0.04 in r²SCAN+rVV10, roughly, and 0.00, 0.05 on PET-MAD."}, "top": {"outermost_cations_to_the_electrode's_first_plane_A": 2.39, "that_plane's_buckling_A": 0.2, "outermost_non-metals'_heights_beyond_those_cations_A": {"N": [-0.67, -0.65, -0.65, -0.63, -0.61, -0.6, -0.59, -0.58, -0.58]}, "contacts_from_the_film_to_the_electrode": [{"pair": "Al–W", "per_nm2": 34.7, "shortest_and_mean_A": [2.77, 2.96]}], "Bader_charge_of_the_electrode's_nearer_half_e_per_nm2": -4.04, "outermost_non-metals'_mean_Bader_charges_e": {"N": -2.37}, "search": "PET-MAD relaxed 192 structures, and DFT tried 2. In J/m² over the chosen one they had 0.00, 0.08 in r²SCAN+rVV10, roughly, and 0.00, 0.16 on PET-MAD."}}, "r²SCAN+rVV10_structure": {"formula": "N72Al72W50Pt60", "cell_A": [[0.0, 5.371, 0.0], [-13.953, 2.685, 0.0], [2.387, 1.895, 43.104]], "only_these_atoms_are_printed": "those from 0.7 Å inside the outermost cations' planes to 3.7 Å outside", "atoms_x_y_z_A": "Pt -9.17 5.66 -2.88; Pt -13.82 2.97 -2.88; Pt -4.52 2.97 -2.88; Pt -11.40 6.94 -2.58; Pt -2.09 1.57 -2.57; Pt -6.75 4.26 -2.57; Pt -9.15 3.08 -2.53; Pt -11.58 4.24 -2.53; Pt -13.80 5.77 -2.53; Pt -2.28 4.24 -2.53; Pt -4.50 5.77 -2.53; Pt -6.93 1.56 -2.53; N -10.77 6.59 -0.52; N -6.12 3.90 -0.52; N -1.47 1.22 -0.52; N -12.21 3.90 -0.49; N -9.16 3.81 -0.49; N -4.51 1.12 -0.49; N -7.56 6.59 -0.49; N -2.91 3.90 -0.49; N -13.81 6.49 -0.49; Al -9.16 5.66 -0.12; Al -4.51 2.97 -0.12; Al -13.81 2.97 -0.12; Al -10.71 2.97 0.06; Al -12.26 5.66 0.06; Al -7.61 2.98 0.06; Al -6.06 5.66 0.06; Al -1.41 2.97 0.06; Al -2.96 5.66 0.06; N -13.78 2.98 16.75; N -12.23 5.72 16.76; N -1.38 2.92 16.76; N -10.69 3.06 16.79; N -2.95 5.56 16.80; N -9.16 5.72 16.81; N -7.61 2.98 16.82; N -4.51 2.88 16.83; N -6.07 5.61 16.83; Al -12.26 3.94 17.37; Al -10.70 6.65 17.38; Al -13.80 6.56 17.38; Al -9.14 3.94 17.40; Al -1.38 1.11 17.41; Al -7.59 6.57 17.43; Al -2.92 3.75 17.44; Al -6.04 3.82 17.45; Al -4.48 1.07 17.46; W -9.22 5.86 19.71; W -7.80 2.97 19.72; W -10.65 3.40 19.74; W -6.39 5.44 19.75; W -5.00 2.52 19.80; W -12.06 6.37 19.80; W -3.63 4.95 19.86; W -13.47 4.00 19.87; W -0.90 4.33 19.91; W -2.27 1.96 19.91"}}, "polarised_downwards": {"outcome": "It stays polar, with 101% of the bulk's polarisation across its middle.", "between_the_outermost_cation_planes_A": 17.46, "barriers_at_the_bottom_and_top_eV": {"HSE06's edges on r²SCAN+rVV10's line-up": {"for_electrons": [3.5, 2.79], "for_holes": [2.19, 2.89]}, "r²SCAN+rVV10": {"for_electrons": [3.4, 2.7], "for_holes": [1.54, 2.24]}, "PBEsol": {"for_electrons": [2.89, 2.23], "for_holes": [1.34, 2.01]}, "LDA": {"for_electrons": [2.98, 2.32], "for_holes": [1.35, 2.02]}, "RPBE": {"for_electrons": [2.97, 2.3], "for_holes": [1.38, 2.06]}, "TASK": {"for_electrons": [4.31, 3.49], "for_holes": [1.71, 2.53]}, "PBEsol_on_a_finer_k-mesh": {"for_electrons": [2.9, 2.21], "for_holes": [1.34, 2.03]}}, "upward_field_in_the_film_MV_per_cm": {"r²SCAN+rVV10": -4.0, "PBEsol": -3.8, "LDA": -3.8, "RPBE": -3.9, "TASK": -4.7}, "r²SCAN+rVV10_in_the_middle": {"upward_polarisation_of_its_structure_at_no_field_uC_per_cm2": -137.0, "upward_displacement_field_uC_per_cm2": -138.7, "strain_across_the_film_percent": 0.2}, "r²SCAN+rVV10_cation_planes_from_the_bottom": {"height_A": [0.0, 2.53, 5.01, 7.5, 9.99, 12.48, 14.97, 17.46], "cations'_offset_above_their_layer's_anions_A": [-0.63, -0.6, -0.6, -0.6, -0.6, -0.6, -0.6, -0.58], "that_offset_in_the_bulk_A": [-0.59, -0.59, -0.59, -0.59, -0.59, -0.59, -0.59, -0.59], "states_at_the_Fermi_level_per_eV_and_cation": [0.0077, 0.0037, 0.00029, 2.7e-05, 1.9e-05, 0.00013, 0.0011, 0.015], "cations'_mean_Bader_charge_e": [2.35, 2.39, 2.4, 2.39, 2.39, 2.39, 2.39, 2.39]}, "r²SCAN+rVV10_interfaces": {"bottom": {"outermost_cations_to_the_electrode's_first_plane_A": 2.38, "that_plane's_buckling_A": 0.1, "outermost_non-metals'_heights_beyond_those_cations_A": {"N": [-0.66, -0.66, -0.66, -0.66, -0.66, -0.66, -0.59, -0.59, -0.59]}, "contacts_from_the_film_to_the_electrode": [{"pair": "Al–Pt", "per_nm2": 20.0, "shortest_and_mean_A": [2.5, 2.71]}], "Bader_charge_of_the_electrode's_nearer_half_e_per_nm2": -6.81, "outermost_non-metals'_mean_Bader_charges_e": {"N": -2.36}, "search": "PET-MAD relaxed 192 structures, and DFT tried 3. In J/m² over the chosen one they had 0.01, 0.01, 0.00 in r²SCAN+rVV10, roughly, and -0.04, -0.02, 0.00 on PET-MAD."}, "top": {"outermost_cations_to_the_electrode's_first_plane_A": 2.64, "that_plane's_buckling_A": 0.16, "outermost_non-metals'_heights_beyond_those_cations_A": {"N": [0.49, 0.49, 0.5, 0.5, 0.54, 0.55, 0.66, 0.7, 0.73]}, "contacts_from_the_film_to_the_electrode": [{"pair": "N–W", "per_nm2": 14.7, "shortest_and_mean_A": [2.08, 2.23]}, {"pair": "Al–W", "per_nm2": 30.7, "shortest_and_mean_A": [2.82, 3.13]}], "Bader_charge_of_the_electrode's_nearer_half_e_per_nm2": 3.99, "outermost_non-metals'_mean_Bader_charges_e": {"N": -2.15}, "search": "Of 192 structures relaxed on PET-MAD, no other was distinct and low enough to try in DFT."}}, "r²SCAN+rVV10_structure": {"formula": "N72Al72Pt60W50", "cell_A": [[0.0, 5.371, 0.0], [-13.953, 2.685, 0.0], [2.487, -2.293, 43.052]], "only_these_atoms_are_printed": "those from 0.7 Å inside the outermost cations' planes to 3.7 Å outside", "atoms_x_y_z_A": "Pt -0.24 5.30 -2.43; Pt -4.89 2.61 -2.43; Pt -9.54 5.30 -2.41; Pt -11.86 6.65 -2.39; Pt -7.21 3.97 -2.39; Pt -2.56 1.29 -2.38; Pt -0.22 2.61 -2.36; Pt -4.87 5.30 -2.36; Pt -9.52 2.61 -2.36; Pt -7.20 6.65 -2.34; Pt -11.85 3.96 -2.33; Pt -2.55 3.96 -2.33; Al -1.60 4.43 -0.01; Al -6.25 1.74 -0.01; Al -10.90 4.43 -0.01; Al -4.67 4.47 0.00; Al -0.02 1.78 0.00; Al -3.11 1.75 0.01; Al -9.32 7.15 0.01; Al -7.76 4.44 0.01; Al -12.41 7.12 0.01; N -4.68 2.65 0.59; N -9.33 5.34 0.59; N -0.03 5.34 0.59; N -3.13 5.34 0.66; N -1.58 2.65 0.66; N -6.23 5.34 0.66; N -7.78 2.65 0.66; N -12.43 5.34 0.66; N -10.88 2.65 0.66; Al -9.31 5.35 17.40; Al -10.83 2.71 17.40; Al -12.37 5.41 17.42; Al -7.78 2.61 17.43; Al -6.24 5.27 17.46; Al -13.92 2.71 17.47; Al -1.53 2.66 17.49; Al -4.68 2.60 17.52; Al -3.10 5.31 17.53; N -9.34 7.12 17.95; N -10.85 4.49 17.95; N -7.81 4.39 17.96; N -12.37 7.21 17.96; N -6.26 1.68 18.00; N -13.91 4.52 18.01; N -4.68 4.41 18.12; N -1.54 4.46 18.16; N -3.10 1.76 18.19; W -10.86 4.58 20.03; W -9.39 7.12 20.04; W -12.27 7.44 20.04; W -7.97 4.26 20.05; W -6.61 1.41 20.09; W -13.62 4.98 20.09; W -2.45 3.03 20.13; W -3.90 0.80 20.16; W -5.30 3.81 20.17; W -1.03 5.30 20.19"}}, "notes_on_the_results": {"doubts": ["With the film polarised upwards, the bottom electrode's planes 1, 2, 3 and 4, counted from the film, slid over the next by up to 0.8 Å, out of its crystal's stacking."]}, "run_times": ["r²SCAN+rVV10 relaxation of the film's bulk crystal in VASP (4 atoms): 126 s on 32 vCPUs (AMD EPYC).", "r²SCAN+rVV10, PBEsol, LDA, RPBE, TASK band edges of the film's bulk crystal in VASP (4 atoms): 22 s on 32 vCPUs (AMD EPYC).", "HSE06 band edges of the film's bulk crystal in VASP (4 atoms): 49 s on 32 vCPUs (AMD EPYC).", "r²SCAN+rVV10 Berry phases and PBEsol optical permittivity of the film's bulk crystal in VASP (4 atoms): 206 s on 32 vCPUs (Intel Xeon).", "r²SCAN+rVV10 relaxation of an electrode's bulk crystal in VASP, 2 runs (2 to 4 atoms): 181 to 309 s each on 16 vCPUs (AMD EPYC).", "search for an interface's structure with the learned potential PET-MAD, 4 runs (122 to 132 atoms): 462 to 901 s each on 32 vCPUs (AMD EPYC, Intel Xeon).", "first relaxation of a capacitor with the learned potential PET-MAD, 8 runs (158 to 254 atoms): 15 to 32 s each on 8 vCPUs (AMD EPYC, Intel Xeon).", "r²SCAN+rVV10 relaxation of a capacitor in VASP, with steps from PET-MAD, 10 runs (158 to 254 atoms): 1,538 to 10,185 s each on 32 vCPUs (AMD EPYC, Intel Xeon).", "search for the contact between two electrodes with the learned potential PET-MAD (110 atoms): 128 s on 32 vCPUs (AMD EPYC).", "r²SCAN+rVV10 single point of a capacitor in VASP, with Bader charges by critic2, 2 runs (254 atoms): 4,651 to 8,514 s each on 32 vCPUs (AMD EPYC).", "PBEsol, LDA, RPBE single points of a capacitor in VASP, 2 runs (254 atoms): 2,014 to 3,570 s each on 32 vCPUs (AMD EPYC).", "PBEsol single point of a capacitor in VASP, 2 runs (254 atoms): 2,568 to 2,775 s each on 32 vCPUs (Intel Xeon).", "r²SCAN+rVV10 single point of a capacitor with spin in VASP, 2 runs (254 atoms): 6,782 to 12,675 s each on 32 vCPUs (AMD EPYC, Intel Xeon).", "TASK single point of a capacitor in VASP, 2 runs (254 atoms): 3,623 to 4,313 s each on 32 vCPUs (AMD EPYC, Intel Xeon).", "r²SCAN+rVV10 band edges and Berry phase of a crystal that repeats the film's middle in VASP, 2 runs (4 atoms): 45 to 226 s each on 32 vCPUs (AMD EPYC)."]}